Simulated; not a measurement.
{"formula": "Mn2O3", "space_group": "Pbca", "property": "relaxed structure and ground state", "method": {"name": "revPBE+D3", "program": "dft", "in_general": "The crystal is relaxed with density functional theory in a plane-wave PAW code, using revPBE+D3, with spin. That is revPBE, a GGA functional, with the D3(BJ) correction for dispersion forces. DFT starts from a learned potential's guess (PET-MAD or PET-OMat) where that lies near the starting structure, and from the starting structure too where the guess goes far. A few collinear magnetic orders are tried wherever a moment survives, and the relaxation keeps the starting symmetry unless such an order lowers it. All this is at 0 K, for perfectly ordered crystals, without zero-point energy, spin–orbit coupling or a Hubbard U.", "caveats": ["The ground state's runs didn't search the filling of the open d or f shell, so a state of lower energy, perhaps with a gap, may have been missed."]}, "caution": "Some of these results are doubtful; see the notes after them.", "structure": {"cell": {"a": 9.461, "b": 9.42, "c": 9.422}, "sites": [["Mn", "4a", 0, 0, 0], ["Mn", "4b", 0, 0, 0.5], ["Mn", "8c", 0.0039, 0.2485, 0.2169], ["Mn", "8c", 0.2173, 0.0014, 0.7516], ["Mn", "8c", 0.2479, 0.7163, 0.0016], ["O", "8c", 0.0826, 0.6287, 0.149], ["O", "8c", 0.0889, 0.1329, 0.8535], ["O", "8c", 0.1224, 0.645, 0.4203], ["O", "8c", 0.1281, 0.1462, 0.5816], ["O", "8c", 0.1428, 0.5822, 0.8739], ["O", "8c", 0.1488, 0.0848, 0.1329]], "relaxed_in": "revPBE+D3", "starting_structure": "a measured one from the Crystallography Open Database", "before_relaxation": {"space_group": "Pbca", "cell": {"a": 9.405, "b": 9.423, "c": 9.416}, "sites": [["Mn", "4a", 0, 0, 0], ["Mn", "4b", 0, 0, 0.5], ["Mn", "8c", 0.0059, 0.2475, 0.2152], ["Mn", "8c", 0.2147, 0.0013, 0.753], ["Mn", "8c", 0.2456, 0.7149, 0.0046], ["O", "8c", 0.0805, 0.6276, 0.1492], ["O", "8c", 0.0851, 0.1299, 0.8557], ["O", "8c", 0.1241, 0.6469, 0.4196], ["O", "8c", 0.1343, 0.1471, 0.5869], ["O", "8c", 0.1443, 0.5824, 0.8745], ["O", "8c", 0.1503, 0.0847, 0.133]]}}, "values": {"volume_Å3_per_atom": 10.5, "density_g_per_cm3": 4.99, "formation_energy_eV_per_atom": -1.585, "band_gap_eV": 0.09, "least_direct_gap_eV": 0.16, "magnetic_order": "antiferromagnetic", "net_spin_moment_μB_per_formula_unit": 0.0, "largest_atomic_spin_moment_μB": 3.23}, "measured": ["Measured at an unlisted temperature: a = 9.405 Å, b = 9.423 Å and c = 9.416 Å (Geller, Acta Crystallographica B, 1971; COD 9007520). The relaxed volume is 0.6% larger. In the measured cell, the relaxed fractional coordinates put every atom within 0.08 Å of its measured place."], "notes_on_the_results": {"notes": ["Relaxed Mn₂O₃: space group Pbca, which is within 0.1 Å of space group Ia-3, 80 atoms in the primitive cell, 10.50 Å³ per atom, 4.99 g/cm³", "Neighbours: Mn1 and Mn2 have 6 O at 1.94 to 2.05 Å [MnO₆ octahedron, angles 84 to 96°]. Mn3 and Mn5 have 6 O at 1.88 to 2.28 Å. Mn4 has 6 O (4 at 1.87 to 2.01 and 2 at 2.27 to 2.29 Å). O1, O2 and O6 have 4 Mn at 1.87 to 2.25 Å. O3, O4 and O5 have 4 Mn (3 at 1.90 to 2.01 and 1 at 2.27 to 2.29 Å). The shortest Mn–Mn distance is 3.11 Å.", "Formation energy: −1.585 eV per atom, from antiferromagnetic γ-Mn (space group I4/mmm, not its usual form) and O₂ molecules.", "D3's coefficients for Mn aren't steady in this crystal. As its lengths go from 85% to 102%, their change moves D3's energy by 130 meV per atom, by the program s-dftd3. In our tests of HSE06+D3, crystals in which it moved by over 8 meV per atom typically came out 2% larger in volume than in r²SCAN+rVV10, and others 3% smaller. So this cell and its energy may be false.", "Magnetism: undecided, since the lowest states are too close to rank with confidence. One has a net moment of 4.5 μB per formula unit, and the results here are for another, which is antiferromagnetic, with no net moment. Spins are opposed in half of the Mn1–Mn4 pairs at 3.12 Å and in none of the Mn3–Mn5 pairs at 3.12 Å. The moments within atomic spheres, whose radii are about 0.4 of each atom's shortest bond and so grow with it, are Mn1 ±3.20; Mn2 ±3.23 and ±2.87; Mn3 ±3.03 and ±2.98; Mn4 ±3.13 and ±3.04; Mn5 ±3.20; O1 ±0.05 and ±0.02; O2 ±0.03; O3 ±0.04; O4 ±0.04; O5 ±0.04; O6 ±0.07 μB.", "This is the lowest state found from 80 collinear starts. On the structure relaxed from parallel spins, rougher runs with fewer k-points give the states these energies in meV per Mn, by the share of Mn–Mn pairs that are opposed: 1/3 at 3.13 Å, 1/3 at 3.14 Å, 1/3 at 3.59 Å, 2/3 at 3.60 Å, 1/3 at 4.74 Å and 1/3 at 4.78 Å, −13.4; 1/3 at 3.13 Å, 2/3 at 3.14 Å, 1/3 at 3.59 Å, 2/3 at 3.60 Å, 1/6 at 4.74 Å and 1/6 at 4.78 Å, −11.0; 29% at 3.13 Å, 5/12 at 3.14 Å, 29% at 3.59 Å, 7/12 at 3.60 Å, 29% at 4.74 Å and 1/3 at 4.78 Å, −10.0; 1/6 at 3.13 Å, 1/3 at 3.14 Å, half at 3.59 Å, 2/3 at 3.60 Å, half at 4.74 Å and 2/3 at 4.78 Å, −9.8; this order (1/6 at 3.13 Å, 1/3 at 3.14 Å, half at 3.59 Å, 2/3 at 3.60 Å, 1/3 at 4.74 Å and 2/3 at 4.78 Å), −9.4; parallel, 0; all at 3.13 Å, none at 3.14 Å, all at 3.59 Å, none at 3.60 Å, none at 4.74 Å and none at 4.78 Å, +56. With each relaxed and with the full k-points, this state lies 28 meV per Mn below parallel spins. The order that is lowest in the list ends 4.4 meV per Mn above this one. The list leaves out further states, from −9.2 up.", "This order drops a symmetry axis through the Mn ions, whose partly filled d level can then take a filling of its orbitals that parallel spins may have missed. So its difference from parallel spins may not be a coupling of the spins and isn't counted as one, and the order is in doubt.", "This order strains the crystal by up to 0.2% and shifts atoms by up to 0.10 Å, which is averaged out in the structure above. Before that averaging, half of Mn2 has 6 O (4 at 1.96 and 2 at 2.10 Å) and half has 6 O (2 at 1.92, 2 at 1.96 and 2 at 2.02 Å); half of Mn1 has 6 O (2 at 1.93, 2 at 2.00 and 2 at 2.12 Å) and half has 6 O (2 at 1.95, 2 at 1.98 and 2 at 2.09 Å); half of Mn5 has 6 O at 1.90 to 2.20 Å and half has 6 O (4 at 1.91 to 2.00 and 2 at 2.25 to 2.31 Å).", "Band gap (revPBE+D3): 0.09 eV, indirect, from the zone-boundary point k = (0.5, 0, 0) to Γ. The least direct gap is 0.16 eV, at a point near k = (0.46, 0.04, 0.21). Here k is in the reciprocal axes of the conventional cell."], "on_the_method": {"caveats": ["This order drops a symmetry axis through the Mn ions, whose partly filled d level can then take a filling of its orbitals that parallel spins may have missed. So its difference from parallel spins may not be a coupling of the spins and isn't counted as one, and the order is in doubt.", "D3's coefficients for Mn aren't steady in this crystal. As its lengths go from 85% to 102%, their change moves D3's energy by 130 meV per atom, by the program s-dftd3. In our tests of HSE06+D3, crystals in which it moved by over 8 meV per atom typically came out 2% larger in volume than in r²SCAN+rVV10, and others 3% smaller. So this cell and its energy may be false.", "D3's coefficients change steeply with this crystal's size, which may have given it a false cell, energy, modulus or magnetic order."]}}, "run_times": {"this_calculation": ["The learned potential PET-OMat, first guess at the structure, which DFT may not use (80 atoms): 12 s on 4 vCPUs (Intel Xeon).", "revPBE+D3 single point, 91 runs (spin-polarised): from 11 s (80 atoms, 3×3×3 k-mesh, light settings) to 5.6 min (80 atoms, 108 k-points) on 16 vCPUs, summing to 92 min.", "revPBE+D3 relaxation, 13 runs (80 atoms, spin-polarised): from 87 s (54 k-points, 3 steps) to 17 min (54 k-points, 14 steps) on 16 vCPUs, summing to 1.8 h.", "revPBE+D3 single point with band energies, 3 runs (80 atoms, 54 k-points, spin-polarised): from 93 s (bands at 38 k-points) to 2.2 min (bands at 70 k-points) on 16 vCPUs (AMD EPYC), summing to 5.8 min.", "s-dftd3, D3 dispersion energies at several volumes (80 atoms): 1 s on 4 vCPUs (AMD EPYC).", "Together these used 55 vCPU-hours."]}}